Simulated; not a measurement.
{"formula": "Ag2Au2In", "space_group": "C2/m", "property": "optical response and colour of a metal", "method": {"name": "r²SCAN", "program": "dft", "known_error": "In our tests on 21 metals, its reflectance near 633 nm missed the measured one by 4 percentage points in the median, but by 19 to 28 in copper, TiN and AuAl₂, and in an earlier test by 38 in VN."}, "notes": ["The spectrum is that of independent particles, without local fields or spin–orbit coupling. The free electrons' damping isn't calculated, but taken as 0.1 eV. The transitions between bands are smeared by 0.1 eV, and their lifetimes, which would smooth peaks and dips, are left out.", "A reflectance is a flat surface's at normal incidence, and the colour is that of its mirror reflection in daylight. They and ε are means over polarisations. The film is free-standing and has that mean ε, and the sunlight is AM1.5G. The sphere is far smaller than the wavelength, and a value for a range is a mean over photon energy.", "r²SCAN puts the filled d bands of Ag and Au too high, so any transitions from them begin too low, in a true metal by some tenths of an eV.", "The lowest plasmon is taken as the first energy at which ε₁ rises through zero with an ε₂ under 2, or under 5 if that zero is sharp."], "caution": "The crystal's structure or ground state is in some doubt; see the notes after the results.", "structure": {"cell": {"a": 9.295, "b": 4.184, "c": 9.335, "beta": 88.94}, "sites": [["Ag", "4i", 0.0498, 0, 0.3516], ["Ag", "4i", 0.1495, 0, 0.0473], ["Au", "4i", 0.3509, 0, 0.451], ["Au", "4i", 0.4537, 0, 0.1502], ["In", "4i", 0.2478, 0, 0.7476]], "relaxed_in": "r²SCAN", "starting_structure": "a calculated one from the Alexandria database"}, "values": {"unscreened_plasma_energy_of_free_electrons_eV": 7.45, "least_unscreened_plasma_energy_over_polarisations_eV": 6.98, "polarisation_of_plasmon_and_onset": "in the direction in which the crystal conducts best", "lowest_plasmon_eV": null, "interband_onset_eV": null, "reflectance_percent": {"450 nm": 69, "550 nm": 74, "633 nm": 77, "650 nm": 78}, "permittivity_at_633_nm": {"ε1": -16, "ε2": 11}, "interband_ε2": {"0.5 eV": 125, "0.75 eV": 49, "1 eV": 27, "1.25 eV": 13, "1.5 eV": 9.2, "2 eV": 10, "3 eV": 5.5, "5 eV": 3.7}, "plasmonic_quality_−ε1/ε2_at_633_nm": 1.5, "colour_CIELAB": {"L*": 89, "a*": 0, "b*": 5, "C*": 5}, "sunlight_absorbed_by_an_opaque_piece_percent": 18, "daylight_through_a_10_nm_film_percent": 32, "width_of_hyperbolic_range_eV": 0.0, "absorption_of_a_small_sphere_in_water_um2_per_um3": {"400 to 700 nm": 22, "700 to 1350 nm": 1.8}, "mean_interband_ε2_from_800_to_2500_nm": 37}, "ground_state": {"method": "r²SCAN", "program": "dft", "energy_above_hull_meV_per_atom": 26, "magnetic_order": "none"}, "notes_on_the_results": {"notes": ["The free electrons' plasma energy is 7.45 eV (7.8 nearly perpendicular to the bc plane, 7.5 along b and 7.0 at 7° from c). The plasmon is given for light polarised in the direction in which the crystal conducts best. That polarisation's ε₁ first rises through zero at 6.00 eV, but with an ε₂ of 3.5 that is too damped to count as a plasmon. With such a loss a zero counts only if its width is under a fifth of its energy, and this one's width is more than that energy. That polarisation has no plasmon up to 23 eV.", "For light polarised in the direction in which the crystal conducts best, the ε₂ of the transitions between bands is already over 1 at 0.3 eV, the lowest energy that is looked at, so no onset is given.", "At 633 nm, depending on the polarisation, the reflectance runs from 76 to 79%, a contrast of 3 points.", "The absorption of a small sphere of it in water has no strong, clear peak between 0.5 and 5 eV, but rises to 96 μm² per μm³ by 5 eV. The sphere's plasmon needs ε₁ near −3.5 and a small ε₂.", "From 6.00 eV to 6.77 eV, ε₁ is negative for one polarisation and positive for another, and that is the widest of several such stretches. But to count as hyperbolic it has to be larger in size than ε₂ in both, and no such range is 0.05 eV wide. Within that stretch it comes nearest at 6.09 eV, where ε is −0.07 + 3.6i along c and 0.07 + 3.5i perpendicular to the bc plane.", "The remaining notes are on the crystal's structure and ground state.", "Another structure of this formula, one from Alexandria in space group C2/c, lies 5 meV per atom below the crystal."]}, "run_times": {"this_property": ["r²SCAN single point with independent-particle optics (10 atoms, 384 k-points, 192-point k-mesh for the optics, 146 bands, k·p interpolation between the k-points): 34 s on 16 vCPUs (AMD EPYC)."]}}